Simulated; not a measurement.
{"formula": "K2CeTbTe4", "space_group": "P2/m", "property": "band gap", "method": {"name": "HSE06, without phonons or spin–orbit coupling", "program": "our DFT code", "known_error": "We have no test on such magnets, and in our tests on 44 magnetic insulators of 3d metals HSE06 missed the measured gap by 0.7 eV on average."}, "notes": ["Whether the gap is direct is judged in the zone of the magnetic cell, which is twice as large as the crystal's primitive cell and folds its bands.", "Real 4f levels can lie within the gap, and absorb light below it.", "Spin–orbit coupling, which is left out, splits a partly filled f shell, and may change this gap markedly.", "The remaining notes are on the crystal's structure and ground state.", "Tb is calculated as trivalent, with its 4f electrons held in the core, so their moment and levels are left out. Its PAW file is pslibrary's, regenerated with an added f projector that was set by agreement with VASP.", "r²SCAN leaves the 4f electron of trivalent Ce at the Fermi level, which can make an insulator a metal. A partly filled 4f shell has several states in r²SCAN, and a calculation can end in one that is up to 0.1 eV per atom above the lowest.", "The ground state's values with spin–orbit coupling are our DFT code's without it, plus the changes that VASP finds in r²SCAN, since our DFT code can't add it with our PAW files that hold 4f electrons in the core.", "r²SCAN+rVV10 can choose the wrong magnetic order, or give one to a crystal that really has none."], "caution": "The crystal's structure or ground state is in some doubt; see the notes after the results.", "values": {"band_gap_eV": 2.04, "gap_type": "direct", "least_direct_gap_eV": 2.04, "band_gap_with_spin_orbit_eV": null}, "structure": {"cell": {"a": 7.897, "b": 4.555, "c": 8.506, "beta": 107.98}, "sites": [["K", "1a", 0, 0, 0], ["K", "1e", 0.5, 0.5, 0], ["Ce", "1f", 0, 0.5, 0.5], ["Tb", "1g", 0.5, 0, 0.5], ["Te", "2m", 0.2469, 0, 0.7171], ["Te", "2n", 0.2696, 0.5, 0.2866]], "relaxed_in": "r²SCAN+rVV10", "starting_structure": "a calculated one from the Alexandria database"}, "ground_state": {"method": "r²SCAN+rVV10", "program": "our DFT code", "energy_above_hull_meV_per_atom": 3, "band_gap_eV": 1.01, "band_gap_with_spin_orbit_eV": 0.96, "magnetic_order_without_the_4f_moments_of_Tb": "antiferromagnetic", "kind_of_order_is_decided_in_this_method": false}, "notes_on_the_results": {"notes": ["HSE06 with spin–orbit coupling isn't set up here for magnets. The change that the coupling makes in VASP's r²SCAN would leave a gap of 1.99 eV, but what it does to this partly filled shell there needn't hold in HSE06.", "The remaining notes are on the crystal's structure and ground state.", "The magnetic order is undecided, since the lowest states are too close to rank with confidence."]}, "run_times": {"this_property": ["Our DFT code, HSE06 single point with band energies (16 atoms, 16 k-points, bands at 4 k-points, spin-polarised): 14 min on 16 vCPUs (Intel Xeon)."]}}